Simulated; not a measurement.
{"formula": "Na2Rh3O6", "space_group": "C2/m", "property": "relaxed structure and formation energy", "method": {"name": "r²SCAN", "program": "dft", "known_error": "On oxides and halides in our tests, it missed measured formation enthalpies by 0.07 eV per atom and volumes by 1% on average. Its competing phases and elements may have used any of our builds. Put on one zero, their energies agreed within 0.13 meV per atom in nine of ten, but about one magnetic run in fifty ended in another state."}, "notes": ["A learned potential took the relaxation's first steps, and DFT finished it. No distortion of lower symmetry was looked for, except any that an order of spins or orbitals brings, so the crystal may be unstable against one.", "The hull is built from a list of measured and predicted phases of these elements, in the same method. Most of those were relaxed by a learned potential and then loosely by DFT, which in a few left the potential's cell as it was.", "In our tests the cohesive energies of 22 transition metals missed by 0.4 eV per atom on average, and a compound carries its elements' errors in proportion.", "The states at the Fermi level are averaged over about 0.1 eV.", "A label such as Rh1 counts that element's sites, in the structure's order.", "The formation energy is relative to bcc Na, fcc Rh and O₂ molecules.", "Our list of phases has no other structure of this formula, so none was compared.", "Without a U, r²SCAN can turn an insulating oxide or halide with moments into a metal.", "r²SCAN can give a metal moments that are too large, or that the real one lacks, and can choose the wrong order."], "caution": "Some of these results are doubtful; see the notes after them.", "structure": {"cell": {"a": 5.328, "b": 9.208, "c": 5.536, "beta": 108.65}, "sites": [["Na", "4g", 0, 0.1668, 0], ["Rh", "2c", 0, 0, 0.5], ["Rh", "4h", 0, 0.3349, 0.5], ["O", "4i", 0.265, 0, 0.3059], ["O", "8j", 0.2281, 0.1684, 0.6894]], "relaxed_in": "r²SCAN", "before_relaxation": {"source": "a calculated one from the Alexandria database", "space_group": "C2/m", "cell": {"a": 5.429, "b": 9.392, "c": 5.607, "beta": 108.8}, "sites": [["Na", "4g", 0, 0.1666, 0], ["Rh", "2c", 0, 0, 0.5], ["Rh", "4h", 0, 0.3348, 0.5], ["O", "4i", 0.2666, 0, 0.3097], ["O", "8j", 0.2272, 0.1682, 0.6863]]}}, "values": {"formation_energy_eV_per_atom": -1.238, "energy_above_hull_meV_per_atom": 22, "cohesive_energy_eV_per_atom": 4.47, "band_gap_eV": 0.0, "states_at_fermi_level_per_eV_per_atom": 0.32, "unenhanced_sommerfeld_coefficient_mJ_per_K2_per_mol_of_atoms": 0.75, "density_g_per_cm3": 5.82, "volume_Å3_per_atom": 11.7, "magnetic_order": "ferromagnetic", "kind_of_order_is_decided_in_this_method": false, "net_moment_μB_per_formula_unit": 0.99, "dimensions_of_bonding": 3, "is_polar": false, "nearest_neighbours_Å": {"Rh–O": 2.03, "Na–O": 2.39}, "neighbours": {"Na": "6 O (2 at 2.39 and 4 at 2.40 Å) [NaO₆ octahedron, angles 79 to 102°]", "Rh1": "6 O (2 at 2.03 and 4 at 2.04 Å) [RhO₆ octahedron, angles 81 to 99°]", "Rh2": "6 O (2 at 2.03 and 4 at 2.04 Å) [RhO₆ octahedron, angles 81 to 99°]", "O1": "3 Rh (1 at 2.03 and 2 at 2.04 Å) and 2 Na at 2.39 Å", "O2": "3 Rh (1 at 2.03 and 2 at 2.04 Å) and 2 Na at 2.40 Å"}, "shortest_distances_of_other_pairs_Å": {"Rh–Rh": 3.04, "Na–Na": 3.07, "Na–Rh": 3.17}, "lowest_mixture_of_other_formulas": [{"formula": "NaRh2O4", "space_group": "Pnma", "share_of_atoms": 0.636, "formation_energy_eV_per_atom": -1.208, "structure_is_from": "the Materials Project"}, {"formula": "NaRhO2", "space_group": "R-3m", "share_of_atoms": 0.364, "formation_energy_eV_per_atom": -1.351, "structure_is_from": "the Materials Project"}], "energy_above_that_mixture_meV_per_atom": 22}, "notes_on_the_results": {"notes": ["Another state ties with parallel spins, which are shown by convention.", "Through its 6 O, Na shares edges with 3 Na and 6 Rh, and corners with 6 Rh. Through its 6 O, each Rh shares edges with 4 Na and 6 Rh, and corners with 4 Na.", "The relaxed crystal is itself among the listed phases, one from Alexandria.", "The magnetic order is undecided, since the lowest states are too close to rank with confidence."]}, "run_times": {"relaxation_and_ground_state": ["The learned potential PET-MAD, first guess at the structure, which DFT may not use (11 atoms): 17 s on 4 vCPUs (AMD EPYC).", "r²SCAN single point, 9 runs (11 atoms): from 14 s (160 k-points, light settings) to 50 s (160 k-points, spin-polarised, light settings) on 4 vCPUs (Intel Xeon), summing to 3.7 min.", "r²SCAN single point, 13 runs: from 8 s (22 atoms, 96 k-points, spin-polarised, light settings) to 28 s (22 atoms, 400 k-points, spin-polarised) on 16 vCPUs, summing to 3.3 min.", "r²SCAN relaxation, 2 runs (11 atoms, 288 k-points): 15 s (5 steps) and 18 s (spin-polarised, 6 steps) on 16 vCPUs (Intel Xeon).", "r²SCAN single point with band energies, 3 runs (11 atoms, 800 k-points, spin-polarised): from 18 s (bands at 498 k-points) to 39 s (bands at 37 k-points) on 16 vCPUs, summing to 81 s.", "Together these used 99 vCPU-minutes."]}}